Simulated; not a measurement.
{"formula": "Ag2Au2Ga3", "space_group": "C2/m", "property": "plasma frequency and Fermi velocity", "method": {"name": "r²SCAN", "program": "The DFT code and BoltzTraP2 26.3.1", "known_error": "In our tests on 28 metals, its plasma frequencies missed the measured ones by 13% in the median and were mostly too high, most of all in the magnets Fe and FeSn, at 1.7 and 2.6 times the measured."}, "notes": ["BoltzTraP2 interpolated the bands from 3473 irreducible k-points. The sums over the Fermi surface are at 300 K, without spin–orbit coupling. The plasma frequency is Drude's, unscreened. All electrons are taken to have one mean free path λ, which isn't calculated. Correlations that make electrons heavier are left out."], "values": {"plasma_frequency_eV": 5.68, "rms_fermi_velocity_1e5_m_per_s": 9.48, "resistivity_times_mean_free_path_1e-16_ohm_m2": 15.7, "lowest_plasma_frequency_eV": 4.23, "highest_plasma_frequency_eV": 6.88, "resistivity_times_mean_free_path_along_best_axis_1e-16_ohm_m2": 11.7, "resistivity_times_mean_free_path_along_worst_axis_1e-16_ohm_m2": 23.5}, "structure": {"cell": {"a": 9.536, "b": 4.169, "c": 6.907, "beta": 111.23}, "sites": [["Ag", "4i", 0.3129, 0, 0.1596], ["Au", "4i", 0.3775, 0, 0.7708], ["Ga", "2a", 0, 0, 0], ["Ga", "4i", 0.1227, 0, 0.4665]], "relaxed_in": "r²SCAN", "starting_structure": "a calculated one from the Alexandria database"}, "ground_state": {"method": "r²SCAN", "program": "dft", "energy_above_hull_meV_per_atom": 83, "magnetic_order": "none"}, "notes_on_the_results": {"notes": ["The plasma frequency is 6.88 eV along b, 5.62 at 18° from the normal to the ab plane and 4.23 at 18° from a, with a root mean square of 5.68. On their own k-mesh, these sums have 0.25 states per eV and atom at the Fermi level.", "The resistivity times λ is 11.7 × 10⁻¹⁶ Ω m² along b, 15.9 at 10° from the normal to the ab plane and 23.5 at 10° from a, with a harmonic mean of 15.7."]}, "run_times": {"this_property": ["r²SCAN single point with band energies, 9 runs (7 atoms, 400 k-points): from 12 s (bands at 466 k-points) to 24 s (bands at 164 k-points) on 16 vCPUs, summing to 2.6 min.", "BoltzTraP2, band interpolation and Boltzmann transport, 3 runs (7 atoms, 4 bands): from 11 s (164 irreducible k-points) to 13 s (1,214 irreducible k-points) on 4 vCPUs (Intel Xeon), summing to 37 s.", "BoltzTraP2, band interpolation and Boltzmann transport (7 atoms, 4 bands, 3,473 irreducible k-points): 52 s on 32 vCPUs (AMD EPYC).", "Together these used 73 vCPU-minutes."]}}